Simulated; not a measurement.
{"formula": "FeOCl", "space_group": "Pmmn", "property": "each d shell's own U and V, and the gap and moments with them", "method": {"name": "linear response for U and V in r²SCAN, starting from the crystal as relaxed in r²SCAN+U+rVV10 (U = 2.5 eV on Fe)", "program": "dft", "settings": {"element": "Fe"}, "run_in": "r²SCAN+U+V", "as_run": ["The DFT code calculated U and V by linear response in r²SCAN, from small finite shifts of the levels, in the ground state's magnetic order and with no atom moved, and repeated that until they were self-consistent."], "by_quantity": ["band gap, spin moment of Fe: r²SCAN with its own U and V"], "in_general": "U, the repulsion within a d shell, and V, that with the ligands' p shells, come from their occupations' response to shifted levels, self-consistently in r²SCAN, on the ground state's structure and magnetic order. A U belongs to its functional and orbitals, here the 2+ ions'. Gaps missed measured ones by 0.4 eV on average in chlorides, bromides and chalcogenides, and 1 in oxides. MnF₂'s is over 3 eV too narrow. The DFT code calculates the states, their responses and each U and V. Our own scripts take means, gaps and orbitals' shares from its outputs, and the middle of any V that it gives only as a range.", "caveats": ["U and V are calculated, but the orbitals on which they act were chosen here partly for giving gaps nearer to some measured ones, perhaps including this crystal's."]}, "notes": ["The DFT code calculated U and V by linear response in r²SCAN, from small finite shifts of the levels, in the ground state's magnetic order and with no atom moved, and repeated that until they were self-consistent."], "structure": {"origin_choice": 2, "cell": {"a": 3.297, "b": 3.779, "c": 7.9}, "sites": [["Fe", "2a", 0.25, 0.25, 0.1155], ["O", "2b", 0.25, 0.75, 0.048], ["Cl", "2b", 0.25, 0.75, 0.668]], "relaxed_in": "r²SCAN+U+rVV10 (U = 2.5 eV on Fe)", "starting_structure": "a measured one from the Crystallography Open Database"}, "values": {"mean_U_by_linear_response_in_r²SCAN_in_eV": 4.88, "mean_V_to_the_ligands_by_linear_response_in_r²SCAN_in_eV": 0.59, "band_gap_by_r²SCAN+U+V_in_eV": 3.02, "band_gap_by_r²SCAN+U_with_its_own_U_and_no_V_in_eV": 2.93, "largest_moment_of_an_atom_by_r²SCAN+U+V_in_μB": 3.95}, "notes_on_the_results": {"notes": ["U: Fe 4.88 eV. V: Fe–Cl 0.18 eV at 2.38 Å; Fe–O 0.88 to 0.97 eV at 1.96 Å and 0.68 eV at 2.09 Å.", "Even in the doubled cell that was used, the shifted atom repeats every 6.6 Å, so U and V may not have fully converged.", "Raising the d levels of one Fe atom drives electrons out of its shell at 0.188 per eV with the potential held, and at 0.0989 once the other electrons have responded. U is roughly the difference of those two rates' reciprocals.", "Occupations of the natural d orbitals, out of 1: Fe, 5.72 electrons, majority 1.00 × 5 and minority 0.26 × 2, 0.10, 0.06 × 2.", "Band gap: U and V give 3.02 eV, the same U alone gives 2.93 eV, and plain r²SCAN gives 1.29 eV.", "Moments within atomic spheres, with U and V, with the same U alone and with neither, in turn: Fe 3.95, 3.99 and 3.77 μB.", "Within 0.3 eV of the k-mesh's band edges, the valence band is 66% Cl p, 24% O p and 9% Fe d, and the conduction band 86% Fe d, 6% Cl p and 4% O p. Here d is counted on the 2+ ions' orbitals."]}, "run_times": {"this_calculation": ["r²SCAN+U+V self-consistent Hubbard parameters by finite-difference linear response in the cell and a supercell, with ground states and bands (96 atoms, 2 k-points, spin-polarised): 29 min on 60 vCPUs (AMD EPYC)."]}}